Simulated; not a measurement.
{"formula": "CsRbHfCl6", "space_group": "P-31c", "property": "relaxed structure and formation energy", "method": {"name": "r²SCAN+rVV10", "program": "dft"}, "notes": ["The values with spin–orbit coupling rest on a further run, with no atom moved. All the others leave it out.", "The hull is built from a list of measured and predicted phases of these elements, in the same method. Most of those were relaxed by a learned potential and then loosely by DFT, which in a few left the potential's cell as it was.", "In our tests the cohesive energies of 22 transition metals missed by 0.4 eV per atom on average, and a compound carries its elements' errors in proportion.", "The formation energy is relative to bcc Cs, bcc Rb, hcp Hf and Cl₂ molecules.", "Our list of phases has no other structure of this formula, so none was compared.", "The gap of a halide in r²SCAN+rVV10 is typically 25 to 35% too narrow, by our tests."], "structure": {"cell": {"a": 7.945, "c": 11.62}, "sites": [["Cs", "2b", 0, 0, 0], ["Rb", "2c", "1/3", "2/3", 0.25], ["Hf", "2d", "2/3", "1/3", 0.25], ["Cl", "12i", 0.077, 0.4174, 0.6285]], "relaxed_in": "r²SCAN+rVV10", "before_relaxation": {"source": "a calculated one from the Alexandria database", "space_group": "P-31c", "cell": {"a": 7.934, "c": 13.185}, "sites": [["Cs", "2b", 0, 0, 0], ["Rb", "2c", "1/3", "2/3", 0.25], ["Hf", "2d", "2/3", "1/3", 0.25], ["Cl", "12i", 0.0782, 0.414, 0.6418]]}}, "values": {"formation_energy_eV_per_atom": -2.295, "energy_above_hull_meV_per_atom": 93, "cohesive_energy_eV_per_atom": 4.09, "band_gap_eV": 4.72, "gap_is_direct": true, "least_direct_gap_eV": 4.72, "density_g_per_cm3": 3.19, "volume_Å3_per_atom": 35.29, "magnetic_order": "none", "formation_energy_with_spin_orbit_eV_per_atom": -2.293, "band_gap_with_spin_orbit_eV": 4.63, "least_direct_gap_with_spin_orbit_eV": 4.63, "dimensions_of_bonding": 3, "is_polar": false, "nearest_neighbours_Å": {"Hf–Cl": 2.46, "Rb–Cl": 3.3, "Cs–Cl": 3.4}, "neighbours": {"Cs": "6 Cl at 3.40 Å [CsCl₆ octahedron, angles 78 to 102°]", "Rb": "6 Cl at 3.30 Å", "Hf": "6 Cl at 2.46 Å [HfCl₆ octahedron]", "Cl": "1 Hf at 2.46 Å, 1 Rb at 3.30 Å and 1 Cs at 3.40 Å"}, "lowest_mixture_of_other_formulas": [{"formula": "Cs2HfCl6", "space_group": "Fm-3m", "share_of_atoms": 0.5, "formation_energy_eV_per_atom": -2.414, "structure_is_from": "the Materials Project"}, {"formula": "Rb2HfCl6", "space_group": "Fm-3m", "share_of_atoms": 0.5, "formation_energy_eV_per_atom": -2.362, "structure_is_by_analogy": true}], "energy_above_that_mixture_meV_per_atom": 93}, "notes_on_the_results": {"notes": ["DFT reaches this structure both by itself and after a learned potential has taken the relaxation's first steps. No distortion of lower symmetry was looked for, except any that an order of spins or orbitals brings, so the crystal may be unstable against one.", "No moments survive from a start with parallel spins.", "The band gap is direct, at Γ."], "on_the_method": {"known_error": "On compounds with a large volume per atom in our tests, it missed measured formation enthalpies by 0.06 eV per atom and volumes by 1.7% on average. Its competing phases and elements may have used any of our builds. Put on one zero, their energies agreed within 0.13 meV per atom in nine of ten, but about one magnetic run in fifty ended in another state."}}, "run_times": {"relaxation_and_ground_state": ["The learned potential PET-MAD, first guess at the structure, which DFT may not use (18 atoms): 12 s on 4 vCPUs (Intel Xeon).", "r²SCAN+rVV10 single point, 3 runs (18 atoms): from 8 s (12 k-points) to 33 s (18 k-points, spin-polarised) on 4 vCPUs, summing to 64 s.", "r²SCAN+rVV10 relaxation, 4 runs (18 atoms): from 8 s (12 k-points, 2 steps) to 22 s (12 k-points, 6 steps) on 16 vCPUs, summing to 59 s.", "r²SCAN+rVV10 single point with band energies, 2 runs (18 atoms, 18 k-points): 11 s (bands at 17 k-points) and 24 s (bands at 32 k-points) on 16 vCPUs (Intel Xeon).", "r²SCAN+rVV10+SOC single point with band energies (18 atoms, 12 k-points, bands at 7 k-points): 19 s on 16 vCPUs (Intel Xeon).", "Together these used 35 vCPU-minutes."]}}